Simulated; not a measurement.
{"formula": "Ca3Al2P4", "space_group": "C2/c", "property": "Seebeck coefficient against doping and temperature", "of": {"carriers": "electrons"}, "method": {"name": "Boltzmann equation at a constant relaxation time, on HSE06's bands with spin–orbit coupling, as our own script fitted them to its levels and r²SCAN's", "program": "The DFT code and BoltzTraP2 26.3.1"}, "notes": ["Each mass is that of one parabolic band with as many electrons and the same conductivity or Seebeck coefficient.", "The values without an axis are for grains of all orientations side by side. In so low a symmetry the axes are the conductivity's principal ones, which are found anew at each doping and temperature.", "While one sign of carrier conducts, the coefficient depends on how the relaxation time changes with energy, and not on its length. The second set of values has scattering in proportion to the density of states, which in doped crystals missed measurements by more, nearly always falling short, and sometimes had the wrong sign.", "Doping only moves the Fermi level in the static crystal's bands, which is crude at 10²¹ per cm³. Phonon drag and polarons are left out, and whether the crystal can be so doped or so heated isn't calculated.", "The remaining notes are on the crystal's structure and ground state.", "The gap in r²SCAN is typically 20 to 30% too narrow, by our tests."], "caution": "Some of these results are doubtful; see the notes after them.", "values": {"net_doping_per_cm3": [1e+18, 1e+19, 1e+20, 1e+21], "seebeck_coefficient_microvolt_per_K": {"300 K": [-486, -289, -110, -65], "600 K": [-580, -383, -199, -102], "900 K": [-657, -459, -271, -130]}, "seebeck_coefficient_with_scattering_by_density_of_states_microvolt_per_K": {"300 K": [-453, -257, -81, 18], "600 K": [-523, -326, -134, 5], "900 K": [-571, -373, -179, -23]}, "seebeck_coefficient_by_axis_microvolt_per_K": {"best conducting": {"300 K": [-479, -283, -105, -42], "600 K": [-565, -368, -181, -81], "900 K": [-631, -433, -244, -120]}, "second": {"300 K": [-480, -283, -105, -76], "600 K": [-579, -382, -202, -111], "900 K": [-665, -468, -302, -132]}, "third": {"300 K": [-514, -316, -130, -80], "600 K": [-613, -415, -228, -116], "900 K": [-690, -493, -281, -140]}}, "conductivity_over_relaxation_time_1e18_per_ohm_m_s": {"300 K": [0.035, 0.35, 3.5, 28], "600 K": [0.033, 0.33, 3.3, 26], "900 K": [0.03, 0.3, 2.9, 24]}, "conductivity_over_relaxation_time_by_axis_1e18_per_ohm_m_s": {"best conducting": {"300 K": [0.055, 0.55, 5.2, 31], "600 K": [0.05, 0.49, 4.7, 28], "900 K": [0.04, 0.4, 3.8, 25]}, "second": {"300 K": [0.029, 0.29, 2.8, 28], "600 K": [0.027, 0.27, 2.6, 27], "900 K": [0.025, 0.25, 2.5, 24]}, "third": {"300 K": [0.019, 0.2, 2.4, 26], "600 K": [0.023, 0.24, 2.5, 24], "900 K": [0.025, 0.25, 2.4, 22]}}, "undoped_seebeck_coefficient_microvolt_per_K": {"900 K": 270}, "undoped_seebeck_coefficient_with_scattering_by_density_of_states_microvolt_per_K": {"900 K": 684}, "undoped_seebeck_coefficient_by_axis_microvolt_per_K": {"best conducting": {"900 K": 466}, "second": {"900 K": 150}, "third": {"900 K": -145}}, "undoped_conductivity_over_relaxation_time_1e18_per_ohm_m_s": {"900 K": 3e-05}, "undoped_conductivity_over_relaxation_time_by_axis_1e18_per_ohm_m_s": {"best conducting": {"900 K": 5.1e-05}, "second": {"900 K": 2.2e-05}, "third": {"900 K": 1.7e-05}}, "undoped_carriers_of_each_sign_per_cm3": {"900 K": 380000000000000.0}, "fermi_level_above_the_conduction_band_bottom_eV": {"300 K": [-0.08, -0.02, 0.07, 0.3], "600 K": [-0.22, -0.1, 0.04, 0.27], "900 K": [-0.39, -0.21, -0.01, 0.24]}, "conductivity_mass_in_electron_masses": {"300 K": [0.82, 0.81, 0.81, 0.99], "600 K": [0.84, 0.84, 0.86, 1.1], "900 K": [0.94, 0.94, 0.97, 1.2]}, "seebeck_mass_in_electron_masses": {"300 K": [0.94, 0.93, 0.88, 2.2], "600 K": [0.98, 0.98, 1.0, 1.8], "900 K": [1.2, 1.2, 1.2, 1.7]}, "highest_power_factor_over_relaxation_time_1e10_W_per_m_K2_s": {"300 K": 12, "600 K": 27, "900 K": 40}, "doping_at_that_power_factor_per_cm3": {"300 K": 1e+21, "600 K": 1e+21, "900 K": 1e+21}, "seebeck_coefficient_at_that_power_factor_microvolt_per_K": {"300 K": -65, "600 K": -102, "900 K": -130}, "with_a_coefficient_of_at_least_100_microvolt_per_K": {"highest_power_factor_over_relaxation_time_1e10_W_per_m_K2_s": {"300 K": 4.4}, "doping_at_that_power_factor_per_cm3": {"300 K": 6e+19}, "seebeck_coefficient_at_that_power_factor_microvolt_per_K": {"300 K": -142}}, "gap_of_these_bands_eV": 1.92}, "structure": {"cell": {"a": 12.631, "b": 9.821, "c": 6.46, "beta": 90.39}, "sites": [["Ca", "4e", 0, 0.0986, 0.25], ["Ca", "8f", 0.1206, 0.3708, 0.972], ["Al", "8f", 0.2037, 0.124, 0.5892], ["P", "8f", 0.1136, 0.3281, 0.4765], ["P", "8f", 0.1558, 0.0859, 0.9359]], "relaxed_in": "r²SCAN", "starting_structure": "a calculated one from the Materials Project"}, "ground_state": {"method": "r²SCAN", "program": "dft", "energy_above_hull_meV_per_atom": 0, "magnetic_order": "none"}, "notes_on_the_results": {"notes": ["The bands are r²SCAN's, corrected by a fit to HSE06's own levels at 36 k-points. Near the edges the fit misses a point that is left out of it by about 4 meV, on average.", "The bands have a gap of 1.92 eV, against a gap of 1.55 eV in r²SCAN with spin–orbit coupling.", "Within 0.3 eV of their bottom, the conduction bands have minima at Γ (one valley) and at Γ (one valley, 0.23 eV higher).", "The sums count the calculated bands' states within 1.2 eV of the band edges, with BoltzTraP2's limit on the Fermi function's argument (fd._FD_XMAX) set to 60. For the second set, our script finds the mean squared velocity at each energy in bins of 0.005 meV, on up to eight randomly shifted k-meshes.", "BoltzTraP2 interpolated the bands from 190 k-points that symmetry leaves distinct, and misses further points near the edges by about 1 meV. As a check, the sums were repeated with those further points in the interpolation, with other random shifts. That changes the given tables of Seebeck coefficients and conductivities by 2% or less, with a coefficient's size taken as at least 86 μV/K and at most 500.", "The undoped values hang on the gap, and the coefficient above all on the assumption that electrons and holes have the same relaxation time. At 900 K they hold only for a perfect crystal, since a real one's defects can outnumber so few carriers. At 300 and 600 K so few carriers cross the gap that they aren't given.", "The highest power factor is sought among the dopings of 10¹⁷ to 10²¹ per cm³ that give the coefficient the carriers' own sign, and leave the Fermi level within 0.5 eV of the gap. At 300, 600 and 900 K it is still rising at one of those limits. At 300 K its coefficient is under 100 μV/K in size, so the carriers' own conduction of heat would leave a poor thermoelectric."], "on_the_method": {"known_error": "In our only tests with gaps over 1 eV in r²SCAN, on three oxides and TiCoSb, whose gaps reach 2.2 eV, it fell short of all 14 measured coefficients, typically by a third."}}, "run_times": {"this_property": ["r²SCAN+SOC single point with band energies, 4 runs (18 atoms, 24 k-points): from 12 s (bands at 6 k-points) to 59 s (bands at 112 k-points) on 16 vCPUs (AMD EPYC), summing to 2.2 min.", "Gaussian-process model of a hybrid's correction to the bands, 3 runs: 1 to 2 s each on 4 vCPUs (AMD EPYC), summing to 4 s.", "HSE06+SOC single point with band energies, 2 runs (18 atoms, 12 k-points, light settings): 3.5 min (bands at 12 k-points) and 5.0 min (bands at 18 k-points) on 16 vCPUs (AMD EPYC).", "BoltzTraP2, band interpolation and Boltzmann transport, 2 runs (18 atoms, 11 bands): 7 s (190 irreducible k-points) and 8 s (214 irreducible k-points) on 4 vCPUs (AMD EPYC).", "BoltzTraP2, band interpolation and search for valleys (18 atoms, 11 bands, 190 irreducible k-points): 3 s on 4 vCPUs (AMD EPYC).", "Together these used 2.9 vCPU-hours."]}}